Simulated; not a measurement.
{"formula": "CsGaSe3", "space_group": "P2_1/c", "property": "electric field gradients and quadrupole couplings", "method": {"name": "r²SCAN+rVV10", "program": "dft", "known_error": "In our tests on 74 crystals, 83 quadrupole couplings of various elements lay typically 10% from the measured ones, and within 25% four times in five, though small ones can be far off."}, "notes": ["The gradients are for atoms at rest. Vzz is the tensor's principal value of largest size. A coupling is the size of eQVzz/h, for the isotope's tabulated quadrupole moment Q (Stone, IAEA, INDC(NDS)-0833, 2021). A site's number counts its element's sites in the structure's order.", "The remaining notes are on the crystal's structure and ground state.", "The gap in r²SCAN+rVV10 is typically 20 to 30% too narrow, by our tests."], "caution": "Some of these results are doubtful; see the notes after them.", "values": {"sites": {"Cs": {"Vzz_1e21_V_per_m2": 4.31, "asymmetry": 0.99, "isotope": "133Cs", "quadrupole_coupling_size_MHz": 0.358, "highest_NQR_line_MHz": 0.069}, "Ga": {"Vzz_1e21_V_per_m2": 1.8, "asymmetry": 0.73, "Vzz_axis": "at 75° to its shortest bond (to Se)", "isotope": "69Ga", "quadrupole_coupling_size_MHz": 7.42, "highest_NQR_line_MHz": 4.02}, "Se1": {"Vzz_1e21_V_per_m2": 52.0, "asymmetry": 0.77}, "Se2": {"Vzz_1e21_V_per_m2": 52.8, "asymmetry": 0.68}, "Se3": {"Vzz_1e21_V_per_m2": -26.5, "asymmetry": 0.14}}}, "structure": {"cell": {"a": 7.633, "b": 12.934, "c": 6.677, "beta": 105.87}, "sites": [["Cs", "4e", 0.2432, 0.0803, 0.2081], ["Ga", "4e", 0.321, 0.7268, 0.3588], ["Se", "4e", 0.0508, 0.6757, 0.8632], ["Se", "4e", 0.2112, 0.5747, 0.153], ["Se", "4e", 0.5025, 0.6702, 0.6908]], "relaxed_in": "r²SCAN+rVV10", "starting_structure": "a measured one from the Crystallography Open Database"}, "ground_state": {"method": "r²SCAN+rVV10", "program": "dft", "energy_above_hull_meV_per_atom": 5, "magnetic_order": "none"}, "notes_on_the_results": {"notes": ["By Löwdin's projections, Ga's p orbital along the axis of Vzz holds 0.56 electrons, and the two across it 0.60 each on average. These counts move charge from anions to cations, so they compare only between sites with like neighbours, and to about 0.03 electron. In our tests an imbalance of under 0.2 electron followed the gradient poorly.", "Where the asymmetry is near 1, Vzz's sign and axis say little."]}, "run_times": {"this_property": ["r²SCAN+rVV10 single point with electric field gradients (20 atoms, 60 k-points): 19 s on 16 vCPUs (AMD EPYC).", "r²SCAN+rVV10 single point (20 atoms, 60 k-points): 30 s on 16 vCPUs (AMD EPYC).", "Together these used 13 vCPU-minutes."]}}